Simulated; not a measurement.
{"formula": "ZrRhAg2", "space_group": "I4/mmm", "property": "relaxed structure and formation energy", "method": {"name": "r²SCAN", "program": "dft", "known_error": "On alloys and other crystals with few anions or none in our tests, it missed measured formation enthalpies by 0.05 eV per atom and volumes by 1.5% on average. Its competing phases and elements may have used any of our builds. Put on one zero, their energies agreed within 0.13 meV per atom in nine of ten, but about one magnetic run in fifty ended in another state."}, "notes": ["A learned potential took the relaxation's first steps, and DFT finished it. No distortion of lower symmetry was looked for, except any that an order of spins or orbitals brings, so the crystal may be unstable against one.", "The hull is built from a list of measured and predicted phases of these elements, in the same method. Most of those were relaxed by a learned potential and then loosely by DFT, which in a few left the potential's cell as it was.", "In our tests the cohesive energies of 22 transition metals missed by 0.4 eV per atom on average, and a compound carries its elements' errors in proportion.", "The states at the Fermi level are averaged over about 0.1 eV.", "The formation energy is relative to ω-Zr (lower in r²SCAN than its usual form), fcc Rh and fcc Ag.", "Our list of phases has no other structure of this formula, so none was compared."], "structure": {"cell": {"a": 3.842, "c": 9.196}, "sites": [["Zr", "2a", 0, 0, 0], ["Rh", "2b", 0, 0, 0.5], ["Ag", "4d", 0, 0.5, 0.25]], "relaxed_in": "r²SCAN", "before_relaxation": {"source": "a calculated one from the Alexandria database", "space_group": "I4/mmm", "cell": {"a": 3.89, "c": 9.215}, "sites": [["Zr", "2a", 0, 0, 0], ["Rh", "2b", 0, 0, 0.5], ["Ag", "4d", 0, 0.5, 0.25]]}}, "values": {"formation_energy_eV_per_atom": -0.351, "energy_above_hull_meV_per_atom": 84, "cohesive_energy_eV_per_atom": 4.57, "band_gap_eV": 0.0, "states_at_fermi_level_per_eV_per_atom": 0.26, "unenhanced_sommerfeld_coefficient_mJ_per_K2_per_mol_of_atoms": 0.61, "density_g_per_cm3": 10.03, "volume_Å3_per_atom": 16.97, "magnetic_order": "none", "dimensions_of_bonding": 3, "is_polar": false, "nearest_neighbours_Å": {"Ag–Ag": 2.72, "Zr–Rh": 2.72}, "neighbours": {"Zr": "4 Rh at 2.72 Å and 8 Ag at 3.00 Å [cuboctahedron]", "Rh": "4 Zr at 2.72 Å and 8 Ag at 3.00 Å [cuboctahedron]", "Ag": "4 Ag at 2.72 Å, 4 Zr at 3.00 Å and 4 Rh at 3.00 Å [cuboctahedron]"}, "shortest_distances_of_other_pairs_Å": {"Zr–Zr": 3.84, "Rh–Rh": 3.84}, "lowest_mixture_of_other_formulas": [{"formula": "ZrRh", "space_group": "Pnma", "share_of_atoms": 0.5, "formation_energy_eV_per_atom": -0.871, "structure_is_from": "the Materials Project"}, {"formula": "Ag", "share_of_atoms": 0.5}], "energy_above_that_mixture_meV_per_atom": 84}, "notes_on_the_results": {"notes": ["No lower state came from starting with parallel spins."]}, "run_times": {"relaxation_and_ground_state": ["The learned potential PET-MAD, first guess at the structure, which DFT may not use (4 atoms): 13 s on 4 vCPUs (AMD EPYC).", "r²SCAN single point, 4 runs (4 atoms): from 5 s (147 k-points, spin-polarised) to 7 s (512 k-points, spin-polarised, light settings) on 4 vCPUs, summing to 22 s.", "r²SCAN relaxation (4 atoms, 576 k-points, 5 steps): 8 s on 4 vCPUs (Intel Xeon).", "r²SCAN relaxation (4 atoms, 3,200 k-points, 5 steps): 14 s on 16 vCPUs (Intel Xeon).", "r²SCAN single point with band energies (4 atoms, 600 k-points, bands at 284 k-points): 9 s on 4 vCPUs (Intel Xeon).", "Together these used 7.2 vCPU-minutes."]}}